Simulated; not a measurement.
{"formula": "LiPr2(CN2)2F3", "space_group": "C2/c", "property": "vacancy", "of": {"defect": "F vacancy", "site": ["F", "8f", 0.1862, 0.1227, 0.3654], "charge": 0}, "method": {"name": "r²SCAN supercell, relaxed in a fixed cell", "program": "our DFT code", "known_error": "In 25 pure metals the vacancy's energy was 0.3 eV from the measured one on average and up to 1.1 eV off, and five vacancies other than O's in compounds with a gap were 0.2 to 1.1 eV too low; no alloy or metallic compound was checked, and of magnetic compounds only two oxides, whose O vacancies were 0.3 and 0.9 eV too high."}, "notes": ["It is in a supercell of 96 atoms that repeats every 10.8 Å.", "The 4f electrons of Pr are held in the core, so a vacancy's electrons or holes can't change their number here. If they do in the real crystal, the vacancy takes less energy.", "In the compound the chemical potential of F is at most its element's, and wherever it is lower, the vacancy costs less by as much.", "Only the neutral defect was calculated, though in a crystal with a gap a charged one may cost less.", "An element's sites are numbered in the order in which the structure lists them.", "The remaining notes are on the crystal's structure and ground state.", "Pr is calculated as trivalent, with its 4f electrons held in the core, so their moment and levels are left out. Its PAW file is pslibrary's, regenerated with an added f projector that was set by agreement with VASP.", "Pr's filled 4f level can really lie above the anions' bands, and narrow the gap greatly.", "The gap in r²SCAN is usually too narrow, unless a real 4f level lies inside it."], "structure": {"cell": {"a": 11.631, "b": 6.591, "c": 8.531, "beta": 115.26}, "sites": [["Li", "4e", 0, 0.0947, 0.25], ["Pr", "8f", 0.2133, 0.4953, 0.3322], ["C", "8f", 0.0241, 0.2504, 0.9528], ["N", "8f", 0.086, 0.2017, 0.6331], ["N", "8f", 0.1364, 0.2997, 0.0362], ["F", "4e", 0, 0.3929, 0.25], ["F", "8f", 0.1862, 0.1227, 0.3654]], "relaxed_in": "r²SCAN", "starting_structure": "a calculated one from the Materials Project"}, "values": {"formation_energy_with_its_atom_put_in_its_element_eV": 6.49, "the_same_with_no_atom_moved_eV": 6.56, "element_as": "F₂ molecules", "change_of_net_moment_without_4f_moments_muB": 1.0}, "ground_state": {"method": "r²SCAN", "program": "our DFT code", "energy_above_hull_meV_per_atom": 0, "magnetic_order_without_4f_moments": "none"}, "notes_on_the_results": {"notes": ["Of the sites that DFT relaxed, the cheapest is F2.", "Relaxing moves the nearest atom, Li, by 0.12 Å outwards.", "The crystal's gap in r²SCAN is 4.14 eV, and the vacancy leaves 1.0 electrons in it, about 2.6 eV above the valence band, and 1.0 empty states in it, about 3.8 eV above the valence band.", "A learned potential (PET-OMat) gave DFT its first guesses, and found no other low minimum by pushing the atoms around this vacancy. Also relaxed: F1, at the same energy (its largest move is Li's 0.41 Å and its highest filled level lies about 2.9 eV above the valence band)."]}, "run_times": {"this_property": ["The learned potential PET-OMat, relaxations of a supercell with a vacancy (95 atoms, 2 defect positions): 2.6 min on 16 vCPUs (AMD EPYC).", "Our DFT code, r²SCAN relaxation in a fixed cell, 7 runs (9 k-points): from 42 s (95 atoms, 6 steps) to 59 s (95 atoms, spin-polarised, 5 steps) on 16 vCPUs (AMD EPYC), summing to 5.8 min.", "Our DFT code, r²SCAN single point, 10 runs (95 atoms, spin-polarised): from 25 s to 98 s (both of those: 9 k-points) on 16 vCPUs, summing to 7.8 min.", "Our DFT code, r²SCAN single point, 2 runs (24 atoms): 12 s (36 k-points) and 14 s (48 k-points) on 4 vCPUs (Intel Xeon).", "Together these used 4.3 vCPU-hours.", "Its runs, timed or not, include those on the perfect crystal, but not any shared ones behind its element's energy."]}}